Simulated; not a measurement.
{"formula": "La2SnSe5", "space_group": "Pbam", "property": "electric field gradients and quadrupole couplings", "method": {"name": "r²SCAN+rVV10", "program": "dft", "known_error": "In our tests on 74 crystals, 83 quadrupole couplings of various elements lay typically 10% from the measured ones, and within 25% four times in five, though small ones can be far off."}, "notes": ["The gradients are for atoms at rest. Vzz is the tensor's principal value of largest size. A coupling is the size of eQVzz/h, for the isotope's tabulated quadrupole moment Q (Stone, IAEA, INDC(NDS)-0833, 2021). A site's number counts its element's sites in the structure's order.", "Spin–orbit coupling is left out, which can move the gradients at and beside Sn. In our tests it moved some heavy elements' by next to nothing, and Bi's in Bi₂Se₃ by over half."], "caution": "Some of these results are doubtful; see the notes after them.", "structure": {"cell": {"a": 8.239, "b": 11.799, "c": 4.2}, "sites": [["La", "4g", 0.0766, 0.3302, 0], ["Sn", "2b", 0, 0, 0.5], ["Se", "2d", 0, 0.5, 0.5], ["Se", "4g", 0.1931, 0.0683, 0], ["Se", "4h", 0.1443, 0.7945, 0.5]], "relaxed_in": "r²SCAN+rVV10", "starting_structure": "a calculated one, made by putting other elements into a structure from the Materials Project or the Crystallography Open Database and relaxing it with the learned potential PET-OMat"}, "values": {"sites": {"La": {"Vzz_1e21_V_per_m2": 5.44, "asymmetry": 0.45, "Vzz_axis": "at 87° to its shortest bond (to Se)", "isotope": "139La", "quadrupole_coupling_size_MHz": 27.1, "highest_NQR_line_MHz": 5.69}, "Sn": {"Vzz_1e21_V_per_m2": 2.39, "asymmetry": 0.4}, "Se1": {"Vzz_1e21_V_per_m2": -3.12, "asymmetry": 0.46}, "Se2": {"Vzz_1e21_V_per_m2": 18.0, "asymmetry": 0.93}, "Se3": {"Vzz_1e21_V_per_m2": 12.7, "asymmetry": 0.15}}}, "ground_state": {"method": "r²SCAN+rVV10", "program": "dft", "energy_above_hull_meV_per_atom": 0, "magnetic_order": "none"}, "notes_on_the_results": {"notes": ["At Sn, Se1, Se2 and Se3, a coarser mesh of k-points may change the gradient by up to a quarter, or by 0.04 × 10²¹ V/m² where it is small.", "Where the asymmetry is near 1, Vzz's sign and axis say little."]}, "run_times": {"this_property": ["r²SCAN+rVV10 single point with electric field gradients, 2 runs (16 atoms): 24 s (216 k-points) and 31 s (480 k-points) on 16 vCPUs (AMD EPYC)."]}}